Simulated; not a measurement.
{"formula": "C11H15BO3", "space_group": "P-1", "property": "refractive index and optical absorption", "method": {"name": "r²SCAN+rVV10 by independent particles, moved to HSE06's gap, without excitons, local fields, phonons or spin–orbit coupling", "program": "dft", "known_error": "In our tests on three crystals of molecules or rare-gas atoms the refractive index was 6 to 9% too high, partly because their relaxed cells are denser than the measured ones."}, "notes": ["Local fields, which are strong in a molecule or a molecular ion, would lower the index most along its bonds, and can halve the birefringence, though they hardly changed a carbonate's.", "The onsets rest on HSE06's gap, which is too narrow in such crystals, and leave out excitons, which lower a real edge and so take back much of that error, or reverse it. In our two tests, that gap lay 0.3 and 0.4 eV above the measured edge of absorption.", "Coordinates of k are in the reciprocal axes of the conventional cell.", "The remaining notes are on the crystal's structure and ground state.", "In a crystal of molecules, the gap in r²SCAN+rVV10 was typically 35 to 45% narrower than by G₀W₀ in our tests."], "structure": {"cell": {"a": 6.931, "b": 7.729, "c": 10.366, "alpha": 97.26, "beta": 94.43, "gamma": 107.62}, "sites": [["C", "2i", 0.0141, 0.089, 0.2633], ["C", "2i", -0.0092, 0.197, 0.6678], ["C", "2i", 0.0788, 0.0532, 0.6691], ["C", "2i", 0.0535, 0.3541, 0.5984], ["C", "2i", 0.1283, 0.3418, 0.0734], ["C", "2i", 0.1813, 0.8104, 0.2679], ["C", "2i", 0.1854, 0.0972, 0.1982], ["C", "2i", 0.268, 0.9538, 0.2019], ["C", "2i", 0.2862, 0.2634, 0.1342], ["C", "2i", 0.409, 0.2145, 0.0266], ["C", "2i", 0.4331, 0.4085, 0.2425], ["H", "2i", -0.0428, 0.4444, 0.6072], ["H", "2i", 0.0513, 0.8003, 0.736], ["H", "2i", 0.0176, 0.2384, -0.0001], ["H", "2i", 0.0453, 0.3934, 0.1463], ["H", "2i", 0.2049, 0.4571, 0.0251], ["H", "2i", 0.2502, 0.7024, 0.2726], ["H", "2i", 0.3139, 0.1005, 0.9527], ["H", "2i", 0.3521, 0.448, 0.3218], ["H", "2i", 0.4021, 0.9544, 0.155], ["H", "2i", 0.3294, 0.2612, 0.5296], ["H", "2i", 0.4227, 0.8598, 0.5589], ["H", "2i", 0.4678, 0.3333, 0.9774], ["H", "2i", 0.4518, 0.645, 0.7152], ["H", "2i", 0.5112, 0.532, 0.2025], ["H", "2i", 0.4599, 0.8213, 0.9339], ["B", "2i", 0.2677, 0.0298, 0.6], ["O", "2i", 0.1955, 0.3936, 0.5321], ["O", "2i", 0.3098, 0.8705, 0.6078], ["O", "2i", 0.3869, 0.1587, 0.5363]], "relaxed_in": "r²SCAN+rVV10", "starting_structure": "a measured one from the Crystallography Open Database"}, "values": {"refractive_index_at_long_wavelengths": 1.7, "electronic_permittivity": 2.9, "refractive_index_at_589_nm": 1.75, "refractive_index_at_589_nm_by_polarisation": {"at 44° from c": 1.52, "at 35° from a": 1.77, "at 47° from c": 1.93}, "birefringence_at_long_wavelengths": 0.358, "birefringence_at_589_nm": 0.417, "abbe_number": 21, "onset_of_direct_absorption_at_1_per_μm_eV": 4.3, "onset_above_band_gap_eV": 0.03, "onset_of_direct_absorption_at_10_per_μm_eV": 4.53, "direct_absorption_at_589_nm_per_μm": 0, "efficiency_of_an_ideal_solar_cell_0.5_μm_thick_by_direct_absorption_percent": 0.0}, "ground_state": {"method": "r²SCAN+rVV10", "program": "dft", "energy_above_hull_meV_per_atom": 143, "magnetic_order": "none"}, "notes_on_the_results": {"notes": ["Every transition is moved up by 1.01 eV, which makes the least direct gap 4.28 eV, as in HSE06. That is also its band gap, to within 0.02 eV.", "The transition across r²SCAN+rVV10's least direct gap, at the zone-boundary point k = (0, 0.5, −0.5), is forbidden or nearly so: its Kane energy 2|p|²/m is under 0.01 eV. The first transition at that point whose mean Kane energy is 1 eV or more lies 0.34 eV higher.", "Some polarisation reaches 1 per μm at 4.29 eV, and at 4.57 eV all of them do, a spread of 0.29 eV. The first polarisation lies at 29° from b and the last at 48° from c, 89° apart. In between, the strongest absorption falls back to 0.19 per μm, at 4.46 eV.", "Up to 11 eV, the mean ε₂, smoothed by 0.1 eV, has peaks of 5.9 at 4.7 eV, 3.3 at 5.9 eV, 1.7 at 6.4 eV and 1.8 at 7.5 eV.", "The remaining notes are on the crystal's structure and ground state.", "Its volume ends 9% smaller and its cell's c ends 7% shorter than in the measured structure from which it began. The calculation leaves out thermal and zero-point expansion."]}, "run_times": {"this_property": ["HSE06 single point with band energies (60 atoms, 12 k-points, bands at 7 k-points): 30 s on 16 vCPUs (Intel Xeon).", "r²SCAN+rVV10 single point with independent-particle optics (60 atoms, 40 k-points, 214 bands, k·p interpolation between the k-points): 55 s on 16 vCPUs (Intel Xeon).", "r²SCAN+rVV10 single point with independent-particle optics (60 atoms, 40 k-points, 1 k-point for the optics, 81 empty bands): 33 s on 16 vCPUs (Intel Xeon).", "Together these used 31 vCPU-minutes."]}}